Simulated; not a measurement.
{"formula": "Al2SiO4F2", "space_group": "Pnma", "property": "elastic stiffness", "method": {"name": "r²SCAN, from the stresses under strains of about 1% with the atoms relaxed, at 0 K", "program": "dft", "known_error": "In our tests of r²SCAN on semiconductors and insulators without moments, the bulk modulus was typically 6% from the measured one (167 crystals), and the shear modulus 4%, mostly too high (57)."}, "notes": ["The constants are the independent ones, in Voigt's notation, with x along a and y in the plane of a and b.", "The first three moduli are a polycrystal's, as Hill's means of Reuss's and Voigt's bounds, and they give the sound speeds and the Debye temperature. The hydrostatic bulk modulus is a single crystal's, in the limit of zero pressure. The minimum conductivity is Cahill's estimate of what vibrations alone would carry in the same solid fully disordered, at high temperature, and isn't the crystal's.", "An elastically stable crystal can still have unstable vibrations.", "The remaining notes are on the crystal's structure and ground state.", "The gap in r²SCAN is typically 20 to 30% too narrow, by our tests."], "structure": {"cell": {"a": 8.796, "b": 8.392, "c": 4.652}, "sites": [["Al", "8d", 0.1306, 0.0829, 0.0966], ["Si", "4c", 0.4402, 0.25, 0.8976], ["O", "4c", 0.0317, 0.25, 0.296], ["O", "4c", 0.2559, 0.25, 0.9578], ["O", "8d", 0.0108, 0.5922, 0.2107], ["F", "8d", 0.2476, 0.5569, 0.9023]], "relaxed_in": "r²SCAN", "starting_structure": "a measured one from the Crystallography Open Database"}, "values": {"bulk_modulus_GPa": 165, "shear_modulus_GPa": 116, "young_modulus_GPa": 282, "poisson_ratio": 0.21, "elastically_stable": true, "elastic_constants_GPa": {"C11": 346, "C12": 81.2, "C13": 122, "C22": 298, "C23": 80.7, "C33": 280, "C44": 134, "C55": 131, "C66": 109}, "density_g_per_cm3": 3.56, "hydrostatic_bulk_modulus_GPa": 164, "bulk_modulus_bounds_GPa": [164, 166], "shear_modulus_bounds_GPa": [115, 117], "universal_anisotropy_index": 0.12, "bulk_over_shear_modulus": 1.42, "young_moduli_along_x_y_z_GPa": [285, 267, 227], "linear_compressibilities_along_x_y_z_per_TPa": [1.56, 2.33, 2.22], "longitudinal_sound_speed_km_per_s": 9.47, "transverse_sound_speed_km_per_s": 5.71, "mean_sound_speed_km_per_s": 6.31, "debye_temperature_K": 886, "minimum_lattice_thermal_conductivity_W_per_m_K": 2.6}, "measured": ["The measured elastic constants are C₁₁ = 344.8 GPa, C₁₂ = 80.3 GPa, C₁₃ = 120.4 GPa, C₃₃ = 278.8 GPa, C₄₄ = 132.9 GPa and C₆₆ = 108.6 GPa, at room temperature, by plate resonance, on a single crystal (quoted by Tennakoon et al., Scientific Reports, 2018). In this crystal's measurements the axes have been renamed where needed, so that a, b and c should be those of about 8.80, 8.40 and 4.65 Å. The papers and the calculated cell may name them otherwise.", "Crystals usually soften as they warm, so a modulus that is measured at room temperature tends to lie below the true one at 0 K.", "Measured: Young's modulus 300 GPa (topaz).", "Measured: bulk modulus 170.1 GPa (topaz, single crystal, 293 K, Reuss value from single-crystal elastic constants).", "Measured: density 3.5 g/cm³ (topaz, pycnite variety).", "Measured: density 3.5 g/cm³ (topaz, natural mineral, specific gravity).", "Measured: density 3.56 g/cm³ (topaz, F end member).", "Measured: longitudinal speed of sound 9.55 km/s (topaz).", "Measured: longitudinal speed of sound 8.9 km/s (topaz, mean value for mineral).", "Measured: transverse speed of sound 5.3 km/s (topaz)."], "ground_state": {"method": "r²SCAN", "program": "dft", "energy_above_hull_meV_per_atom": 0, "magnetic_order": "none"}, "run_times": {"this_property": ["r²SCAN relaxation in a fixed cell for the elastic constants, 7 runs (36 atoms, 60 k-points): from 9 s (1 step) to 21 s (5 steps) on 16 vCPUs (AMD EPYC), summing to 2.1 min."]}}